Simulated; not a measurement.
{"formula": "Ti3SiC", "space_group": "Cmcm", "property": "optical response and colour of a metal", "method": {"name": "r²SCAN", "program": "dft", "known_error": "In our tests on 21 metals, its reflectance near 633 nm missed the measured one by 4 percentage points in the median, but by 19 to 28 in copper, TiN and AuAl₂, and in an earlier test by 38 in VN."}, "notes": ["The spectrum is that of independent particles, without local fields or spin–orbit coupling. The free electrons' damping isn't calculated, but taken as 0.1 eV. The transitions between bands are smeared by 0.1 eV, and their lifetimes, which would smooth peaks and dips, are left out.", "A reflectance is a flat surface's at normal incidence, and the colour is that of its mirror reflection in daylight. They and ε are means over polarisations. The film is free-standing and has that mean ε, and the sunlight is AM1.5G. The sphere is far smaller than the wavelength, and a value for a range is a mean over photon energy.", "The lowest plasmon is taken as the first energy at which ε₁ rises through zero with an ε₂ under 2, or under 5 if that zero is sharp. The strongest peak of energy loss can lie far higher. Over 8 eV ε₁ often grazes zero, so the plasmon can be many eV wide, and another zero could have counted. Its energy hasn't been tested against measurement."], "caution": "The crystal's structure or ground state is in some doubt; see the notes after the results.", "structure": {"cell": {"a": 3.15, "b": 10.431, "c": 8.227}, "sites": [["Ti", "4c", 0, 0.0488, 0.25], ["Ti", "8f", 0, 0.3695, 0.0457], ["Si", "4c", 0, 0.7493, 0.25], ["C", "4a", 0, 0, 0]], "relaxed_in": "r²SCAN", "starting_structure": "a calculated one from the Alexandria database"}, "values": {"unscreened_plasma_energy_of_free_electrons_eV": 3.86, "least_unscreened_plasma_energy_over_polarisations_eV": 2.6, "polarisation_of_plasmon_and_onset": "along a", "lowest_plasmon_eV": 19.99, "interband_onset_eV": null, "reflectance_percent": {"450 nm": 47, "550 nm": 45, "633 nm": 47, "650 nm": 48}, "permittivity_at_633_nm": {"ε1": 4.5, "ε2": 17}, "interband_ε2": {"0.5 eV": 43, "0.75 eV": 21, "1 eV": 19, "1.25 eV": 21, "1.5 eV": 19, "2 eV": 16, "3 eV": 13, "5 eV": 10}, "colour_CIELAB": {"L*": 74, "a*": 0, "b*": -1, "C*": 1}, "sunlight_absorbed_by_an_opaque_piece_percent": 48, "daylight_through_a_10_nm_film_percent": 27, "width_of_hyperbolic_range_eV": 0.0, "absorption_of_a_small_sphere_in_water_um2_per_um3": {"400 to 700 nm": 14, "700 to 1350 nm": 6.1}, "mean_interband_ε2_from_800_to_2500_nm": 22}, "ground_state": {"method": "r²SCAN", "program": "dft", "energy_above_hull_meV_per_atom": 8, "magnetic_order": "none"}, "notes_on_the_results": {"notes": ["The free electrons' plasma energy is 3.86 eV (5.3 along a, 2.6 along b and 3.1 along c). The plasmon is given for light polarised along a, where the crystal conducts best. That polarisation's ε₁ first rises through zero at 1.57 eV, but with an ε₂ of 16 that is too damped to count as a plasmon. The lowest zero that is sharp, or has little loss, is the plasmon at 19.99 eV.", "For light polarised along a, the ε₂ of the transitions between bands is already over 1 at 0.3 eV, the lowest energy that is looked at, so no onset is given. A clear window, in which it stays under 1 just above the plasmon, is looked for only where the plasmon lies under 5 eV.", "At 633 nm, depending on the polarisation, it reflects 44% along a, 47% along b and 49% along c, a contrast of 5 points.", "The absorption of a small sphere of it in water has no strong, clear peak between 0.5 and 5 eV, but rises to 39 μm² per μm³ by 5 eV. The sphere's plasmon needs ε₁ near −3.5 and a small ε₂.", "From 0.72 eV to 1.56 eV, ε₁ is negative for one polarisation and positive for another, and that is the widest of several such stretches. But to count as hyperbolic it has to be larger in size than ε₂ in both, and no such range is 0.05 eV wide. Within that stretch it comes nearest at 1.10 eV, where ε is −9.1 + 17i along a, 9.0 + 22i along b and 11 + 21i along c.", "The remaining notes are on the crystal's structure and ground state.", "The crystal lies 8 meV per atom above another structure of this formula, one built by analogy with a form of Ce₃SiC, in space group Pnma."]}, "run_times": {"this_property": ["r²SCAN single point with independent-particle optics (10 atoms, 432 k-points, 73 empty bands): 11 min on 4 vCPUs (AMD EPYC)."]}}